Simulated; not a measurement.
{"formula": "Fe14O15", "space_group": "P-1", "property": "relaxed structure and formation energy", "method": {"name": "r²SCAN+U (U = 2.5 eV on Fe)", "program": "dft", "known_error": "On oxides and halides with a U in our tests, it missed measured formation enthalpies by 0.03 eV per atom and volumes by 1% on average. Its competing phases and elements may have used any of our builds. Put on one zero, their energies agreed within 0.13 meV per atom in nine of ten, but about one magnetic run in fifty ended in another state."}, "notes": ["A learned potential took the relaxation's first steps, and DFT finished it. No distortion of lower symmetry was looked for, except any that an order of spins or orbitals brings, so the crystal may be unstable against one.", "The hull is built from a list of measured and predicted phases of these elements, in the same method. Most of those were relaxed by a learned potential and then loosely by DFT, which in a few left the potential's cell as it was.", "The energies of the metals with a U, and of O₂, F₂ and Cl₂, each have a shift that is fitted to measured formation enthalpies.", "A label such as Fe1 counts that element's sites, in the structure's order.", "The formation energy is relative to Fe's fitted energy and O₂'s fitted energy.", "In our tests on oxides, the gap in r²SCAN with a U missed measured ones by 0.5 eV on average, and was about as often too wide as too narrow.", "r²SCAN+U can choose the wrong magnetic order, or give one to a crystal that really has none.", "With a U, an order of the d orbitals can distort a crystal far more than it really does."], "caution": "Some of these results are doubtful; see the notes after them.", "structure": {"cell": {"a": 6.807, "b": 6.823, "c": 8.019, "alpha": 114.44, "beta": 114.88, "gamma": 90.29}, "sites": [["Fe", "2i", 0.0416, 0.431, 0.6764], ["Fe", "2i", 0.1194, 0.304, 0.0007], ["Fe", "2i", 0.1605, 0.1682, 0.3208], ["Fe", "2i", 0.2441, 0.0412, 0.6729], ["Fe", "2i", 0.3023, 0.8813, 0.9974], ["Fe", "2i", 0.3706, 0.7602, 0.3264], ["Fe", "2i", 0.4302, 0.6312, 0.6736], ["O", "1a", 0, 0, 0], ["O", "2i", 0.0914, 0.8851, 0.3464], ["O", "2i", 0.112, 0.7311, 0.6503], ["O", "2i", 0.1723, 0.6104, 0.9893], ["O", "2i", 0.263, 0.4572, 0.333], ["O", "2i", 0.3322, 0.3256, 0.6382], ["O", "2i", 0.3756, 0.1692, 0.9831], ["O", "2i", 0.4564, 0.0817, 0.3306]], "relaxed_in": "r²SCAN+U (U = 2.5 eV on Fe)", "before_relaxation": {"source": "a calculated one from the Materials Project", "space_group": "I4/m", "cell": {"a": 6.874, "c": 12.975}, "sites": [["Fe", "4e", 0, 0, 0.1625], ["Fe", "8h", 0.1147, 0.3012, 0], ["Fe", "16i", 0.0954, 0.2929, 0.3343], ["O", "2a", 0, 0, 0], ["O", "4e", 0, 0, 0.3183], ["O", "8h", 0.1764, 0.6117, 0], ["O", "16i", 0.0946, 0.2967, 0.1645]]}}, "values": {"formation_energy_eV_per_atom": -1.465, "energy_above_hull_meV_per_atom": 29, "band_gap_eV": 1.4, "density_g_per_cm3": 5.65, "volume_Å3_per_atom": 10.35, "magnetic_order": "antiferromagnetic", "kind_of_order_is_decided_in_this_method": true, "net_moment_μB_per_formula_unit": 0.0, "dimensions_of_bonding": 3, "is_polar": false, "nearest_neighbours_Å": {"Fe–O": 2.01}, "neighbours": {"Fe1": "6 O at 2.04 to 2.24 Å and 6 Fe at 2.92 to 3.08 Å [FeO₆ octahedron, angles 82 to 102°]", "Fe2": "6 O at 2.01 to 2.26 Å and 5 Fe at 2.92 to 2.98 Å [FeO₆ octahedron, uneven bonds, angles 84 to 105°]", "Fe3": "6 O at 2.04 to 2.10 Å [FeO₆ octahedron, angles 86 to 96°]", "Fe4, Fe5, Fe6 and Fe7": "6 O at 2.01 to 2.30 Å [FeO₆ octahedron, uneven bonds, angles 82 to 104°]", "O1, O2, O3, O5 and O8": "6 Fe at 2.04 to 2.30 Å", "O4, O6 and O7": "5 Fe at 2.01 to 2.24 Å"}, "lowest_mixture_of_other_formulas": [{"formula": "Fe3O4", "space_group": "Imma", "share_of_atoms": 0.905, "formation_energy_eV_per_atom": -1.65, "structure_is_from": "the Materials Project"}, {"formula": "Fe", "share_of_atoms": 0.095}], "energy_above_that_mixture_meV_per_atom": 29}, "notes_on_the_results": {"notes": ["The crystal's relaxation began in space group I4/m with 29 atoms in the primitive cell, and didn't keep that symmetry.", "Through its 6 O, each Fe shares edges with 11 to 12 Fe, and corners with 5 to 6 Fe (Fe–O–Fe 164 to 180°).", "No other structure of this formula was found to lie lower.", "The lowest calculated mixture of competing phases rests on the fitted energy of Fe, with which that metal's compounds are usually off by 0.1 eV for each of its atoms, and seldom by over 0.3. Alloys and other metal-rich compounds of Fe are left out in r²SCAN+U, and one of them might lower the mixture.", "Occupations of the d shells' natural orbitals, out of 1 for each spin, with U = 2.5 eV on Fe: Fe3, majority 1.00 × 3, 0.99 × 2 and minority 0.28, 0.26, 0.11 × 2, 0.09; Fe5, majority 1.00 × 3, 0.99 × 2 and minority 0.95, 0.15, 0.09, 0.06, 0.05; Fe2, majority 1.00 × 3, 0.99 × 2 and minority 0.95, 0.15, 0.09, 0.05 × 2; Fe6, majority 1.00 × 3, 0.99 × 2 and minority 0.97, 0.14, 0.09, 0.05, 0.04. Other sites are left out.", "The electrons with a U may settle in several states, and this is the lowest that a search found in this cell. The orbitals with a U have less symmetry than the starting structure, and the atoms were free to follow.", "Whether the band gap is direct is left open, since the calculated cell, of 58 atoms, is nearly 30 copies of a smaller one, whose bands it folds together."]}, "run_times": {"relaxation_and_ground_state": ["The learned potential PET-OMat, first guess at the structure, which DFT may not use (29 atoms): 9 s on 4 vCPUs (Intel Xeon).", "r²SCAN+U single point, 7 runs (spin-polarised): from 31 s to 76 s (both of those: 58 atoms, 12 k-points, light settings) on 4 vCPUs, summing to 6.2 min.", "r²SCAN+U single point, 141 runs: from 8 s (29 atoms, 5×5×5 k-mesh, light settings) to 13 min (29 atoms, 5×5×5 k-mesh, spin-polarised, light settings) on 16 vCPUs, summing to 5.0 h.", "r²SCAN+U single point (29 atoms, 5×5×5 k-mesh, spin-polarised, light settings): 85 s on 32 vCPUs (AMD EPYC).", "r²SCAN+U single point, 2 runs (29 atoms, 128 k-points, spin-polarised): 10 to 11 s each on one H100 GPU.", "r²SCAN+U search for the lowest filling of the orbitals (29 atoms, 16 k-points, spin-polarised, light settings): 7.9 min on one H100 GPU.", "r²SCAN+U search for the lowest filling of the orbitals, 2 runs (spin-polarised, light settings): 3.5 min (58 atoms, 6 k-points) and 20 min (29 atoms, 12 k-points) on 4 vCPUs.", "r²SCAN+U single point, with its SCF unconverged (29 atoms, 32 k-points, spin-polarised): 16 min on 4 vCPUs (Intel Xeon 6975P-C).", "r²SCAN+U single point, with its SCF unconverged, 2 runs (29 atoms, 5×5×5 k-mesh, spin-polarised, light settings): 9.5 to 9.6 min each on 16 vCPUs (AMD EPYC).", "r²SCAN+U single point, 7 runs (spin-polarised): from 2.0 min (29 atoms, 5×5×5 k-mesh, light settings) to 6.4 min (29 atoms, 128 k-points) on 16 vCPUs (AMD EPYC), summing to 31 min.", "r²SCAN+U single point, 3 runs (29 atoms, 5×5×5 k-mesh, spin-polarised, light settings): 7.6 to 8.6 min each on 32 vCPUs (AMD EPYC), summing to 24 min.", "r²SCAN+U relaxation, 2 runs (29 atoms, spin-polarised): 7.9 min (128 k-points, 13 steps) and 17 min (75 k-points, 16 steps) on 4 vCPUs.", "r²SCAN+U relaxation, 8 runs (spin-polarised): from 96 s (58 atoms, 18 k-points, 7 steps) to 1.8 h (58 atoms, 80 k-points, 22 steps) on 16 vCPUs, summing to 3.2 h.", "r²SCAN+U relaxation, 2 runs (29 atoms, spin-polarised): 5 s (150 k-points, 2 steps) and 9 s (72 k-points, 9 steps) on one H100 GPU.", "r²SCAN+U single point with band energies (58 atoms, 80 k-points, bands at 94 k-points, spin-polarised): 7 s on one H100 GPU.", "r²SCAN+U single point with band energies (58 atoms, 80 k-points, bands at 74 k-points, spin-polarised): 2.1 min on 16 vCPUs (AMD EPYC).", "Together these used 163 vCPU-hours and 8.6 min of an H100."]}}